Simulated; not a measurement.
{"formula": "Rb3Sc2PaS6", "space_group": "C2/m", "property": "magnetic ground state among collinear orders", "method": {"name": "r²SCAN+rVV10", "program": "dft", "known_error": "On compounds of Ce, Yb and the actinides in our tests, it told rightly whether a magnet has a net moment or is an antiferromagnet in 29 of 41, and gave moments to 30 of 43 that have no magnetic order. Its competing phases and elements may have used any of our builds. Put on one zero, their energies agreed within 0.13 meV per atom in nine of ten, but about one magnetic run in fifty ended in another state."}, "notes": ["The moments are spins alone, and a site's is that within a sphere whose radius is about 0.4 of its atom's shortest bond.", "The values with spin–orbit coupling rest on a further run, with no atom moved and the spins started along c. All the others leave it out.", "Few compounds of Pa have been made, so a missing competing phase is likelier than usual.", "A partly filled 5f shell has several states in r²SCAN, and a calculation can end in one that is up to 0.1 eV per atom above the lowest, with another gap and another ranking of the magnetic orders.", "The moments on protactinium are the spins alone, without the orbital moment, which opposes the spin and is usually as large or larger. The real moments on protactinium, and their order, may be quite different, or they may vanish.", "r²SCAN puts the filled 5f levels of protactinium too high and the empty ones too low, which can close a gap.", "r²SCAN+rVV10 can give a metal moments that are too large, or that the real one lacks, and can choose the wrong order."], "caution": "Some of these results are doubtful; see the notes after them.", "structure": {"cell": {"a": 6.774, "b": 11.733, "c": 7.94, "beta": 106.54}, "sites": [["Rb", "2a", 0, 0, 0], ["Rb", "4g", 0, 0.3349, 0], ["Sc", "4h", 0, 0.1668, 0.5], ["Pa", "2d", 0, 0.5, 0.5], ["S", "4i", 0.2188, 0, 0.6897], ["S", "8j", 0.2357, 0.3278, 0.6903]], "relaxed_in": "r²SCAN+rVV10", "starting_structure": "a calculated one from the Alexandria database"}, "values": {"magnetic_order": "antiferromagnetic", "kind_of_order_is_decided_in_this_method": true, "net_moment_μB_per_formula_unit": 0.0, "site_moments_μB": {"Sc": [0.15, -0.15], "Pa": [0.98, -0.98]}, "with_spin_orbit": {"sizes_of_spin_moments_μB": {"Pa": 0.86}}, "without_it_on_the_same_k_points": {"sizes_of_spin_moments_μB": {"Pa": 0.97}}, "list_of_orders": [{"order": "the ground state's order (spins opposed in none of the Pa–Pa pairs at 6.77 Å and all at 7.94 Å)", "energy_meV_per_magnetic_atom": -7.1}, {"order": "parallel spins", "energy_meV_per_magnetic_atom": 0}, {"order": "spins opposed in 2/3 of the Pa–Pa pairs at 6.77 Å and none at 7.94 Å", "energy_meV_per_magnetic_atom": 10.4}, {"order": "spins opposed in 2/3 of the Pa–Pa pairs at 6.77 Å and all at 7.94 Å", "energy_meV_per_magnetic_atom": 10.5}]}, "ground_state": {"method": "r²SCAN+rVV10", "program": "dft", "energy_above_hull_meV_per_atom": 29}, "notes_on_the_results": {"notes": ["By their coarse meshes of k-points, the list's energies can be several meV off.", "Spins are parallel out to 6.77 Å, and opposed in all of the Pa–Pa pairs at 7.94 Å and in all at 8.85 Å. The spins form alternating (001) layers, 7.6 Å apart. With its spins parallel, the net moment is 1.56 μB per formula unit, which counts the spin outside the spheres too.", "This is the lowest state found from eight collinear starts. The list's distances and energies, per Pa, are from rougher runs with fewer k-points, on the structure relaxed from parallel spins. With the full k-points, and relaxed only where that promised a gain, this state lies 4.0 meV per Pa below parallel spins. Relaxing this order promised next to no gain, so its structure is the one to which the parallel start relaxed. The list leaves out the state without moments, which lies at +311."]}}